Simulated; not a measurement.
{"property": "energy of a planar fault in a random alloy", "host": "Cu", "host_structure": "fcc", "alloy": "Cu(1−x)Pd(x) at x = 0.75", "fault": "intrinsic stacking fault on (1 1 1)", "series": ["The intrinsic stacking fault on (1 1 1) in fcc Cu(1−x)Pd(x)"], "definition": "The energy is the excess over the same cell before it slips, for each unit of area. It's the mean over six planes, each slipped in turn, with no atoms changing places, and so with no segregation. The alloy is taken as random, in the host's structure, and needn't be stable so.", "method": "r²SCAN, with plane waves and PAW, in a leaning periodic cell of 72 atoms with no vacuum, and one fault in its 13 Å. The cell is a special quasirandom one of our own making, with as many guests in each plane, annealed so that their pairs, and the changes in those on slipping, are near a random alloy's. Its volume and atoms were relaxed. After each slip the atoms and the cell's height relaxed again. The plane waves faded out smoothly about a cutoff of 450 eV, with Gaussian smearing of 0.2 eV, and energies are taken to zero width. It was relaxed on 3×3×2 k-points, and its energy is on 6×6×4. The DFT code's search for lower electronic states ran on each final structure, on the coarser mesh, and included magnetic ones. PBEsol and RPBE repeated every slip as single points on r²SCAN's structures, at 360 and 360 eV. The structures were scaled by 0.997 for PBEsol and 1.027 for RPBE, which brings the pure host to that functional's own volume. There is no spin–orbit coupling, and no vibration or temperature. r²SCAN took 3 such cells, from different seeds, and the energy is their mean. The other methods took the first alone, and add r²SCAN's change from that to the mean. The details below are the first's.", "known_errors": "The changes from the pure host missed their check against six measured alloys, of Cu, Ag, Ni and Ge. All fell, as measured, but five fell too far, and the median error was 91% (19 mJ/m²). In Cu that can take the energy below zero, where the measured ones stay positive. The one semiconductor was GeSi, whose measured change is within its own error. Real alloys needn't be random. Denser k-meshes moved three metallic alloys' energies by about 2 mJ/m² or less, which is up to a third of a small one. Six pure metals in this short cell were within 3 mJ/m² of their own records, which is 16% for Ag. Dilute cells from different seeds can be alike, and then understate the error. ", "fault_energy_mJ_per_m2": {"r2SCAN": 121, "PBEsol": 132, "RPBE": 99.0}, "agreement": "The methods agree on the sign. They span 33, or 28% of their mean size.", "by_cell_r2SCAN_mJ_per_m2": [123, 117, 123], "by_slip_mJ_per_m2": {"r2SCAN": [131, 119, 136, 119, 118, 119], "PBEsol": [142, 130, 146, 132, 129, 130], "RPBE": [108, 96.8, 111, 98.0, 95.8, 99.5]}, "standard_deviation_of_single_slips_r2SCAN_mJ_per_m2": 8.0, "at_the_fault_r2SCAN": {"on_the_coarser_mesh_mJ_per_m2": 124, "expansion_along_the_normal_ang": 0.03, "bonds_across_a_plane": {"Cu–Cu": {"count": 2.3, "mean_ang": 2.691}, "Cu–Pd": {"count": 13.3, "mean_ang": 2.704}, "Pd–Pd": {"count": 20.3, "mean_ang": 2.749}}}, "before_the_slip_r2SCAN": {"a_ang": 3.84, "a_over_the_host's": 1.0739, "bonds_in_the_cell": {"Cu–Cu": {"count": 26.0, "mean_ang": 2.694}, "Cu–Pd": {"count": 164.0, "mean_ang": 2.686}, "Pd–Pd": {"count": 242.0, "mean_ang": 2.739}}, "mean_bader_charges_e": {"Pd": -0.09, "Cu": 0.26}, "cell_ang": [[8.146, -4.703, 0.0], [0.0, 9.406, 0.0], [0.0, 0.0, 13.302]], "atoms_ang": ["Pd 1.346 0.747 1.044", "Cu 2.713 3.139 1.100", "Pd 4.029 0.739 1.090", "Pd 5.391 3.144 1.096", "Pd 6.812 0.792 1.134", "Pd 0.017 7.858 1.058", "Pd 1.404 5.553 1.147", "Cu 2.715 -1.565 1.105", "Pd 4.073 5.516 1.168", "Pd 5.453 -1.619 1.149", "Cu 6.789 -3.933 1.102", "Pd 0.060 3.127 1.101", "Pd 2.684 1.570 3.288", "Pd 4.026 3.964 3.331", "Pd 5.430 1.544 3.353", "Pd 6.765 3.925 3.285", "Cu 0.012 6.285 3.332", "Pd 1.375 -0.866 3.275", "Cu 2.748 6.268 3.349", "Pd 4.083 -0.890 3.359", "Cu 5.413 -3.146 3.335", "Pd 6.791 -0.767 3.360", "Pd -0.060 1.556 3.294", "Pd 1.369 4.003 3.349", "Pd 0.008 -0.014 5.532", "Pd 1.344 2.393 5.558", "Pd 2.761 -0.040 5.533", "Pd 4.050 2.365 5.552", "Cu 5.421 -0.016 5.574", "Pd 6.783 2.306 5.542", "Pd -0.016 4.738 5.588", "Pd 1.441 6.968 5.499", "Cu 2.714 4.716 5.559", "Cu 4.074 -2.365 5.527", "Pd 5.385 4.747 5.507", "Pd 6.684 -2.298 5.550", "Pd 1.404 0.794 7.797", "Pd 2.707 3.185 7.850", "Pd 4.145 0.756 7.741", "Pd 5.435 3.156 7.776", "Cu 6.775 0.777 7.739", "Pd 0.022 7.781 7.752", "Cu 1.359 5.471 7.744", "Pd 2.745 -1.603 7.749", "Pd 4.046 5.509 7.704", "Cu 5.423 -1.539 7.729", "Pd 6.790 -3.865 7.749", "Pd -0.009 3.222 7.787", "Cu 2.735 1.587 9.979", "Cu 4.054 3.913 9.988", "Pd 5.417 1.605 9.952", "Pd 6.793 3.955 9.992", "Pd 0.027 6.220 9.923", "Pd 1.370 -0.770 10.091", "Pd 2.676 6.199 9.958", "Pd 4.034 -0.753 9.982", "Pd 5.387 -3.123 9.957", "Pd 6.770 -0.770 9.927", "Pd 0.044 1.599 9.990", "Cu 1.386 3.896 9.982", "Cu 0.013 -0.006 12.204", "Pd 1.402 2.294 12.157", "Cu 2.685 -0.020 12.210", "Pd 4.047 2.331 12.160", "Pd 5.415 -0.006 12.186", "Pd 6.842 2.371 12.176", "Pd 0.048 4.707 12.164", "Cu 1.364 7.080 12.213", "Pd 2.711 4.686 12.184", "Pd 3.978 -2.310 12.237", "Pd 5.441 4.716 12.205", "Pd 6.807 -2.399 12.217"]}, "run_times": ["r²SCAN relaxation of the perfect crystal, in the DFT code (1 atoms): 12 s on 8 vCPUs (AMD EPYC).", "r²SCAN relaxation and single point of the perfect alloy, in the DFT code, 3 runs (72 atoms): 739 to 911 s each on 16 vCPUs (AMD EPYC).", "r²SCAN relaxation and single point of the alloy, slipped on one plane, in the DFT code, 18 runs (72 atoms): 590 to 757 s each on 16 vCPUs (AMD EPYC).", "PBEsol search for the perfect crystal's volume, in the DFT code (1 atoms): 4 s on 8 vCPUs (AMD EPYC).", "PBEsol single points on r²SCAN's structures, in the DFT code, 7 runs (72 atoms): 196 to 248 s each on 16 vCPUs (AMD EPYC).", "RPBE search for the perfect crystal's volume, in the DFT code (1 atoms): 6 s on 8 vCPUs (AMD EPYC).", "RPBE single points on r²SCAN's structures, in the DFT code, 7 runs (72 atoms): 199 to 280 s each on 16 vCPUs (AMD EPYC)."]}